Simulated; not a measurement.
{"formula": "LaCuOSe", "space_group": "P4/nmm", "property": "the gap in a hybrid that is tuned to an exact condition in this crystal", "method": {"name": "an optimally tuned hybrid, starting from the crystal as relaxed in r²SCAN", "program": "Our DFT code; Quantum ESPRESSO 7.5 and the patched development version 8.0dev_s227 for the tuning; Wannier90 4.0.3", "run_in": "an optimally tuned hybrid with spin–orbit coupling", "in_general": "It is a PBE-based variant of Wing et al.'s hybrid (arXiv:2012.03278). Exact exchange has a share 1/ε∞ at long range. At short range it is tuned until removing an electron from a valence Wannier function costs its level's depth. Elements beyond Ni bring spin–orbit coupling. On 16 simple solids' measured cells, ours missed measured gaps by 0.13 eV on average, 0.4 at worst, allowing for omitted zero-point motion. Quantum ESPRESSO gives the energies, Wannier90 the function, pydefect the images' term and our DFT code the bands. Our own scripts find the share and the function's level and spread, and take spin–orbit coupling and off-mesh edges from a simpler hybrid.", "caveats": ["With r²SCAN's permittivity in place of a hybrid's, this version's gaps lay 0.1 eV under the published method's on average in 16 solids, and 0.3 eV under at most."]}, "notes": ["The crystal as relaxed in r²SCAN was calculated, with no atom moved, in a hybrid based on PBE whose share of exact exchange changes smoothly with the distance between electrons, from one value to another, and is half-way at 1.3 Å. That distance, set by a range parameter of 0.2 per bohr, is held fixed. Quantum ESPRESSO and Wannier90 tuned the share, and our DFT code gave the bands.", "None of the solids behind this hybrid's stated error has an element beyond Ba, so its error here may be larger."], "caution": "Some of these results are doubtful; see the notes after them.", "values": {"band_gap_by_the_optimally_tuned_hybrid_in_eV": 2.99, "excess_of_the_least_direct_gap_over_the_band_gap_by_the_optimally_tuned_hybrid_in_eV": 0, "tuned_share_of_exact_exchange_at_short_range_in_%": 28.5, "spread_of_the_Wannier_function_that_it's_tuned_on_in_Å²": 2.72}, "structure": {"origin_choice": 2, "cell": {"a": 4.057, "c": 8.815}, "sites": [["La", "2c", 0.25, 0.25, 0.3596], ["Cu", "2a", 0.75, 0.25, 0], ["O", "2b", 0.75, 0.25, 0.5], ["Se", "2c", 0.25, 0.25, 0.8331]], "relaxed_in": "r²SCAN", "starting_structure": "a measured one from the Crystallography Open Database"}, "notes_on_the_results": {"notes": ["At long range the share is 14.0%, the inverse of the electronic permittivity, which by perturbation theory in r²SCAN is 7.14, the mean of the principal values 6.42, 7.50 and 7.50.", "The share at short range was tuned on a Wannier function of the topmost isolated valence bands (11 per formula unit). Of the functions nearest to Se, which make up 62% of the levels near the valence top, it had the highest mean level in a first trial. Its centre is at Se, and its spread is 2.72 Å². The functions nearest to Cu make up 34%, and tuning on one of them could move the gap by a few tenths of an eV or more.", "In exact theory, taking an electron out of the highest filled level costs just that level's depth. A solid's bands are too spread out to show whether a hybrid obeys this, so it is asked of the function. In a cell of 32 atoms, with 0.34 eV added for the hole's periodic images, taking the electron out cost 0.04 eV more than the depth at a share of 26%, and 0.03 eV less than the depth at a share of 30%. A straight line through those gives the tuned share, 28.5%. An error of a tenth in the images' term would move that by 2.0 points.", "Band gap in the tuned hybrid, with spin–orbit coupling: 2.99 eV, direct, at Γ. Without the coupling the band gap is 3.08 eV."]}, "run_times": {"this_calculation": ["Our DFT code, r²SCAN DFPT permittivity and Born charges with their ground state (8 atoms, 100 k-points, further k-points of its own for the field's response): 57 s on 4 vCPUs (AMD EPYC).", "pydefect, image-charge correction: 2 s on 4 vCPUs (AMD EPYC).", "Our DFT code, PBE-based global hybrid single point with band energies (8 atoms, 64 k-points, bands at 2 k-points): 36 s on 16 vCPUs (Intel Xeon).", "Our DFT code, range-separated hybrid single point (8 atoms, 64 k-points): 30 s on 16 vCPUs (Intel Xeon).", "Our DFT code, r²SCAN+SOC single point with band energies (8 atoms, 75 k-points, with a search for the band edges over many further k-points): 7 s on 16 vCPUs (AMD EPYC).", "Our DFT code, PBE-based global hybrid+SOC single point (8 atoms, 64 k-points): 2.3 min on 16 vCPUs (Intel Xeon)."]}}